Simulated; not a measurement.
{"formula": "Y2Ga3", "space_group": "Cmcm", "property": "relaxed structure and formation energy", "method": {"name": "r²SCAN", "program": "dft", "known_error": "On alloys and other crystals with few anions or none in our tests, it missed measured formation enthalpies by 0.05 eV per atom and volumes by 1.5% on average. Its competing phases and elements may have used any of our builds. Put on one zero, their energies agreed within 0.13 meV per atom in nine of ten, but about one magnetic run in fifty ended in another state."}, "notes": ["A learned potential took the relaxation's first steps, and DFT finished it. No distortion of lower symmetry was looked for, except any that an order of spins or orbitals brings, so the crystal may be unstable against one.", "In our tests the cohesive energies of 22 transition metals missed by 0.4 eV per atom on average, and a compound carries its elements' errors in proportion.", "The states at the Fermi level are averaged over about 0.1 eV.", "A label such as Y1 counts that element's sites, in the structure's order.", "The formation energy is relative to hcp Y (ferromagnetic in r²SCAN, unlike the real metal; the moments lower that metal by about 40 meV per Y atom) and α-Ga.", "Our list of phases has no other structure of this formula, so none was compared."], "values": {"formation_energy_eV_per_atom": -0.77, "energy_above_hull_meV_per_atom": 0, "cohesive_energy_eV_per_atom": 4.12, "band_gap_eV": 0.0, "states_at_fermi_level_per_eV_per_atom": 0.41, "unenhanced_sommerfeld_coefficient_mJ_per_K2_per_mol_of_atoms": 0.97, "density_g_per_cm3": 5.81, "volume_Å3_per_atom": 22.1, "magnetic_order": "antiferromagnetic", "kind_of_order_is_decided_in_this_method": true, "net_moment_μB_per_formula_unit": 0.0, "dimensions_of_bonding": 3, "is_polar": false, "nearest_neighbours_Å": {"Ga–Ga": 2.4, "Y–Ga": 3.02}, "neighbours": {"Y1": "12 Ga at 3.17 to 3.34 Å", "Y2": "7 Ga (2 at 3.02, 4 at 3.04 and 1 at 3.10 Å) and 4 Y at 3.77 Å", "Ga1": "3 Ga (1 at 2.42 and 2 at 2.50 Å) and 6 Y (2 at 3.02 and 4 at 3.17 Å)", "Ga2": "3 Ga (2 at 2.40 and 1 at 2.42 Å) and 6 Y (4 at 3.20 and 2 at 3.24 Å)", "Ga3": "2 Ga at 2.50 Å (111° apart) and 7 Y (4 at 3.04, 1 at 3.10 and 2 at 3.34 Å)"}, "lowest_mixture_of_other_formulas": [{"formula": "YGa2", "space_group": "P6/mmm", "share_of_atoms": 0.6, "formation_energy_eV_per_atom": -0.773, "structure_is_from": "the Materials Project"}, {"formula": "YGa", "space_group": "Cmcm", "share_of_atoms": 0.4, "formation_energy_eV_per_atom": -0.764, "structure_is_from": "the Materials Project"}], "energy_above_that_mixture_meV_per_atom": 0}, "structure": {"cell": {"a": 4.206, "b": 25.484, "c": 4.124}, "sites": [["Y", "4c", 0, 0.0726, 0.25], ["Y", "4c", 0, 0.7962, 0.25], ["Ga", "4c", 0, 0.3812, 0.25], ["Ga", "4c", 0, 0.476, 0.25], ["Ga", "4c", 0, 0.6744, 0.25]], "relaxed_in": "r²SCAN", "before_relaxation": {"source": "a calculated one, made by putting other elements into a structure from the Materials Project or the Crystallography Open Database and relaxing it with the learned potential PET-OMat", "space_group": "Cmcm", "cell": {"a": 4.238, "b": 25.483, "c": 4.163}, "sites": [["Y", "4c", 0, 0.0725, 0.25], ["Y", "4c", 0, 0.7968, 0.25], ["Ga", "4c", 0, 0.3805, 0.25], ["Ga", "4c", 0, 0.4759, 0.25], ["Ga", "4c", 0, 0.6761, 0.25]]}}, "notes_on_the_results": {"notes": ["The hull is built from a list of measured and predicted phases of these elements, in the same method. Most of those were relaxed by a learned potential and then loosely by DFT, which in a few left the potential's cell as it was. Unlike the crystal, the competing phases and elements weren't searched for opposed orders of spins that no one atom holds, which could lower some of them.", "The relaxed crystal is itself among the listed phases, one from Alexandria.", "Each spin is spread over several atoms or lies between them. The spin density's absolute value adds up to 0.41 μB per formula unit, and the moments within atomic spheres, without their signs, to 0.14. The state that counts as parallel spins has a net moment of 0.25 μB per formula unit, though part of that state's own spin density is opposed, so that its absolute value adds up to 0.36. DFT often gives a metal weak moments that the real one lacks, so this one's may not be real."]}, "run_times": {"relaxation_and_ground_state": ["The learned potential PET-MAD, first guess at the structure, which DFT may not use (10 atoms): 18 s on 4 vCPUs (Intel Xeon).", "r²SCAN single point, 22 runs: from 13 s (10 atoms, 196 k-points, light settings) to 7.0 min (20 atoms, 192 k-points, spin-polarised) on 4 vCPUs, summing to 40 min.", "r²SCAN single point, 6 runs (spin-polarised): from 18 s (10 atoms, 384 k-points) to 37 s (20 atoms, 98 k-points, light settings) on 16 vCPUs (AMD EPYC), summing to 2.5 min.", "r²SCAN relaxation, 3 runs (4 steps): from 11 s (10 atoms, 243 k-points) to 2.1 min (20 atoms, 192 k-points, spin-polarised) on 16 vCPUs, summing to 2.7 min.", "r²SCAN single point with band energies (20 atoms, 192 k-points, bands at 129 k-points, spin-polarised): 68 s on 16 vCPUs (Intel Xeon).", "Together these used 4.4 vCPU-hours."]}}